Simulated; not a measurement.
{"formula": "MgPd5Al2", "space_group": "Pbam", "property": "orbital make-up of the electronic states", "method": {"name": "r²SCAN, with Löwdin's projections of the states", "program": "our DFT code", "known_error": "In our tests on 61 crystals, our DFT code and VASP agreed within 0.05 eV on a centre and 1 point on a share nine times in ten, but another choice of orbitals often changes a share by 10 to 60% of itself, and typically moves a centre by 0.1 eV, or by 0.3 for an early metal's d and 0.7 for a metal's p."}, "notes": ["Our DFT code projects the states on free atoms' orbitals, made orthogonal by Löwdin's method, and our own script averages over energy, so counts and shares are approximate.", "A shell's centre is the mean energy of the middle 80% of its filled states, over all its element's atoms, and its marks are the means around their 10% and 90% points. Its count includes its share of the bonds, so a formally empty shell has one too.", "Energies are from the Fermi level, and states are counted down to −12 eV, or −17 for Al 3p. A shell may have gaps between its marks, so its centre is a mean and needn't be a level. Weight in a distant band can pull a mark far out, and the centre too.", "Densities of states are of both spins, and are converged to about 5%, except beside narrow peaks and in dips. Those at the Fermi level are averaged over about 0.1 eV, so beside a steep edge they take in its tail.", "The rest of the states lies in shells that aren't named, such as most elements' outer s, or in no orbital, as between the atoms. Most metals' empty p shells aren't projected on, so their neighbours' counts and shares take in part of that weight."], "structure": {"cell": {"a": 5.401, "b": 10.6, "c": 4.079}, "sites": [["Mg", "2a", 0, 0, 0], ["Pd", "2c", 0, 0.5, 0], ["Pd", "4g", 0.0934, 0.2385, 0], ["Pd", "4h", 0.1977, 0.8869, 0.5], ["Al", "4h", 0.1738, 0.6395, 0.5]], "relaxed_in": "r²SCAN", "starting_structure": "a calculated one from the Alexandria database"}, "values": {"filled_shells": {"Pd 4d": {"electrons_per_atom": 9.4, "centre_eV": -3.37, "lower_mark_eV": -5.2, "upper_mark_eV": -1.6}, "Al 3p": {"electrons_per_atom": 2.1, "centre_eV": -4.05, "lower_mark_eV": -6.4, "upper_mark_eV": -1.0}}, "states_at_the_fermi_level_per_eV_per_atom": 0.22, "mean_states_per_eV_per_atom_in_ranges_from_the_fermi_level": {"−1.5 to 0 eV": 0.43, "−0.3 to 0 eV": 0.2, "0 to 0.3 eV": 0.28, "0 to 1.5 eV": 0.31}, "shares_at_the_fermi_level_percent": {"Pd 4d": 35, "Al 3p": 34, "the rest": 31}, "states_at_the_fermi_level_per_eV_per_atom_of_its_element": {"Pd 4d": 0.12, "Al 3p": 0.3}}, "ground_state": {"method": "r²SCAN", "program": "our DFT code", "energy_above_hull_meV_per_atom": 47, "magnetic_order": "none"}, "notes_on_the_results": {"notes": ["Within 1.5 eV of the Fermi level the density of states, per eV and atom and averaged over about 0.1 eV, is highest (0.85) at the lower end of that range. Within 1.5 eV of the Fermi level it is lowest (0.20) at −0.10 eV."]}, "run_times": {"this_property": ["Our DFT code, r²SCAN single point with density of states (16 atoms, 252 k-points, 1,344-point k-mesh for the density of states): 60 s on 16 vCPUs (Intel Xeon)."]}}